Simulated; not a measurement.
{"material": "amorphous SiO₂/largely crystalline HfO₂ with an oxide layer of 75% Ta and 25% In", "family": "dipole layers between amorphous silica and largely crystalline hafnia", "design": {"dopant": "In", "codopant": "Ta", "share": 75}, "added_cations_1e14_per_cm2": {"In": 1.81, "Ta": 5.44}, "method": "Learned potentials made this structure. NEP89 quenched the two films, and PET-MAD relaxed them, and then, with every mass set to 25 u, melted the middle of the stack at 5000 K, held it at 3200 K for 4.5 ps, cooled it to 1400 K in 9 ps and then to 100 K, and relaxed it. r²SCAN at 500 eV (PAW, Γ point, dipole correction) then relaxed it for up to 12 steps, towards 0.12 eV/Å. Atoms tagged 0 stayed where the potentials put them, and those tagged 2 moved as one body. The undoped stacks' and crystalline oxides' values were calculated beforehand in the DFT code, with the same PAW files. A threshold shift is the vacuum step of a blank, which is the same stack with a layer of HfO₂, less this stack's.", "check_against_measurements": "This method missed its check: for six elements, differences between mean shifts were 0.32 V off, where 0.25 was allowed and predicting no change gives 0.44. That supports a large change's direction, and not its size. The other quantities are unchecked. No measured shift was compared for In.", "limits": "There is no silicon channel, gate metal or fixed charge, and the layer was put at the interface by hand. The potentials have no explicit long-range electrostatics. PET-MAD's energies favour large dipoles more than r²SCAN's do, so it probably exaggerates differences between layers. The slab's free faces can set its gap. The melt's height is fixed by an assumed volume for each oxide, which the added thickness mostly repeats.", "note": "This is one small glass. Its step scatters from glass to glass by 0.6 to 1.2 V, depending on the layer, so only the mean of many is a prediction. A state's shares are as the DFT code divides it among the atoms, and another division would give other shares.", "zero_of_the_shifts": "The blank only adds HfO₂ to HfO₂, which should shift nothing, yet its vacuum step lies 0.26 ± 0.05 V from that of the stack with no layer, for an unknown cause. So the zero of these shifts is unsure by about that much, and those from the blank were mostly more negative than the measured ones. This layer's mean shift is negative from the blank and positive from the stack with no layer, so the calculation doesn't show which way it moves a threshold.", "threshold_shift_of_all_cells_V": {"mean": -0.148, "standard_error": 0.063, "cells": 125, "mean_from_the_stack_with_no_layer": 0.108}, "r2SCAN": {"vacuum_step_hafnia_less_silica_eV": -1.931, "slab_gap_eV": 3.58, "highest_filled_state_shares": {"Si": 0.01, "O": 0.95, "Hf": 0.02, "Ta": 0.01, "In": 0.01}, "lowest_empty_state_shares": {"Si": 0.0, "O": 0.48, "Hf": 0.07, "Ta": 0.15, "In": 0.3}, "threshold_shift_V": 0.526, "largest_force_left_eV_per_angstrom": 0.08, "dopants": {"In": {"effective_coordination_number": 4.4, "oxygen_bond_angstrom": 2.125, "share_of_its_oxygens_on_Si": 0.11, "share_of_its_oxygens_on_Hf": 0.78}, "Ta": {"effective_coordination_number": 4.93, "oxygen_bond_angstrom": 1.934, "share_of_its_oxygens_on_Si": 0.14, "share_of_its_oxygens_on_Hf": 0.75}}, "Si_O_Si_bridges": 44, "oxygens_on_one_Si": 8, "O_O_bonds": 0}, "structure_from_the_learned_potentials": {"cell_angstrom": [10.5, 10.5, 29.0], "elements": "Si O Si O O Si Si O Si O O O O Si O Si O O O O Si O Si O O Si Si Si O O O O Si O O Si O O O Si O O O Si O Si O O O O O O O Si Si O O O O O O O Si Si Si O Si O O Si O O O Hf O O O Hf Hf O Hf O O O O O O O O O O Hf O O O Hf O O O Hf O O O O O Hf O O O Hf O Hf O Hf Hf O Hf O O O O O Hf Hf O Hf Hf O O O Hf O Hf Hf O O Hf O O O Hf O Hf Hf Ta O O O Ta O O O Ta O O In In O O O O O Ta O O O O Ta O Ta", "tags": "00001100011011111111101000011110101011010100110101001100111000000000110012211121221212212221111111212211222122122122121112221111221221122122211111111111111111111111111111", "positions_angstrom": [[4.75, 7.036, 8.476], [2.42, 5.132, 5.73], [0.911, 1.338, 5.995], [9.968, 1.146, 5.226], [6.966, 1.536, 9.56], [7.272, 5.6, 9.094], [4.015, 5.354, 6.108], [6.361, 6.863, 8.686], [9.177, 10.267, 5.659], [5.371, 2.887, 13.771], [7.332, 10.434, 11.472], [8.077, 5.046, 7.829], [0.217, 3.106, 12.92], [3.572, 1.039, 10.385], [6.221, 4.576, 9.826], [7.148, 9.392, 12.697], [2.406, 4.723, 10.122], [5.635, 9.142, 13.19], [4.625, 0.589, 9.257], [0.639, 9.105, 9.67], [1.76, 3.44, 9.408], [4.184, 5.686, 7.717], [1.163, 9.914, 11.026], [8.884, 2.545, 7.941], [4.571, 6.675, 5.32], [6.017, 2.934, 6.083], [1.333, 4.062, 6.324], [4.134, 2.953, 12.706], [7.883, 8.052, 12.127], [8.816, 5.69, 12.669], [2.734, 10.212, 10.75], [9.097, 10.41, 7.299], [10.378, 2.34, 11.551], [2.568, 8.235, 5.339], [2.692, 2.168, 9.649], [8.727, 3.839, 6.968], [8.648, 2.704, 18.089], [4.222, 1.662, 11.727], [7.56, 3.459, 5.878], [7.796, 6.514, 11.707], [10.188, 4.301, 6.33], [4.37, 4.296, 11.799], [1.618, 2.688, 5.489], [0.97, 7.788, 8.692], [0.478, 6.433, 9.445], [8.068, 1.051, 10.6], [4.386, 8.223, 7.416], [8.746, 2.201, 11.512], [6.209, 0.022, 7.335], [9.337, 0.612, 9.648], [0.701, 8.116, 7.157], [10.209, 9.089, 5.139], [0.348, 3.117, 10.163], [2.008, 6.26, 10.196], [6.171, 10.5, 5.705], [0.667, 1.459, 7.595], [8.283, 6.178, 10.21], [4.412, 6.506, 10.126], [2.548, 7.422, 9.09], [5.818, 1.536, 5.244], [7.659, 10.104, 5.129], [1.819, 3.884, 7.845], [4.148, 8.184, 5.793], [5.887, 1.155, 8.444], [1.2, 8.951, 5.853], [4.926, 4.071, 5.69], [9.696, 1.158, 8.185], [5.078, 9.391, 5.204], [10.132, 7.388, 14.271], [5.25, 5.322, 10.927], [1.77, 10.483, 5.865], [5.759, 2.565, 7.654], [7.899, 5.883, 18.321], [4.721, 2.576, 23.447], [0.72, 9.58, 21.858], [6.265, 6.048, 11.971], [6.518, 9.937, 19.067], [4.28, 2.626, 19.964], [7.386, 7.826, 22.344], [3.713, 0.772, 20.458], [4.723, 6.075, 23.446], [3.577, 0.827, 23.869], [4.293, 10.298, 18.154], [6.02, 7.825, 23.816], [9.932, 0.111, 18.677], [0.722, 6.078, 21.858], [5.971, 9.579, 21.86], [3.192, 7.92, 20.293], [0.768, 4.326, 23.813], [8.496, 2.576, 22.055], [8.499, 6.076, 22.053], [9.125, 6.196, 19.811], [1.78, 9.762, 17.974], [2.955, 5.748, 18.183], [5.325, 4.476, 19.623], [4.551, 9.471, 19.906], [10.33, 7.818, 19.432], [8.288, 0.974, 20.361], [8.827, 4.326, 23.866], [6.425, 7.182, 17.272], [5.968, 2.577, 21.86], [3.579, 7.827, 23.868], [7.809, 7.743, 20.342], [4.585, 7.346, 16.235], [0.717, 2.575, 21.856], [9.972, 2.575, 23.443], [3.576, 4.327, 23.871], [6.0, 5.195, 16.987], [6.018, 4.325, 23.816], [9.975, 9.575, 23.447], [0.55, 2.384, 18.68], [9.972, 6.075, 23.444], [0.77, 0.827, 23.815], [5.955, 0.637, 17.31], [2.136, 4.326, 22.342], [3.249, 9.577, 22.056], [9.407, 2.615, 19.986], [5.971, 6.076, 21.859], [8.598, 8.57, 17.754], [2.725, 4.251, 20.23], [1.604, 4.384, 16.624], [8.829, 0.828, 23.871], [4.723, 9.577, 23.445], [7.386, 0.826, 22.345], [3.115, 2.622, 18.26], [8.368, 9.529, 19.584], [2.797, 6.272, 16.071], [4.345, 0.532, 15.789], [3.246, 2.577, 22.058], [3.25, 6.075, 22.056], [4.04, 6.133, 19.811], [6.019, 0.828, 23.818], [2.135, 0.826, 22.341], [8.371, 9.26, 15.72], [9.83, 4.527, 15.203], [8.498, 9.577, 22.062], [2.137, 7.826, 22.342], [0.837, 1.856, 16.057], [8.828, 7.824, 23.87], [0.77, 7.828, 23.814], [7.385, 4.326, 22.342], [5.34, 7.434, 18.985], [1.185, 3.641, 14.563], [6.835, 3.931, 18.341], [1.33, 7.427, 13.409], [5.891, 2.074, 18.919], [1.913, 6.633, 11.764], [1.082, 7.266, 16.832], [9.861, 1.282, 17.203], [10.251, 9.904, 16.238], [4.002, 4.772, 15.371], [0.557, 0.848, 11.5], [0.335, 8.662, 17.752], [0.992, 8.982, 12.352], [8.096, 0.705, 16.608], [2.712, 0.867, 17.072], [4.634, 9.081, 14.957], [7.864, 7.211, 15.632], [6.188, 2.693, 16.573], [2.789, 2.983, 13.59], [7.118, 4.929, 14.591], [6.384, 9.252, 16.38], [5.67, 3.989, 15.279], [2.679, 8.042, 14.573], [8.06, 9.907, 13.926], [8.091, 4.181, 20.225], [1.697, 5.646, 14.318], [1.674, 4.067, 18.455], [0.103, 4.794, 19.32], [8.813, 5.868, 14.539]]}, "structure_after_r2SCAN": {"cell_angstrom": [10.5, 10.5, 29.0], "elements": "Si O Si O O Si Si O Si O O O O Si O Si O O O O Si O Si O O Si Si Si O O O O Si O O Si O O O Si O O O Si O Si O O O O O O O Si Si O O O O O O O Si Si Si O Si O O Si O O O Hf O O O Hf Hf O Hf O O O O O O O O O O Hf O O O Hf O O O Hf O O O O O Hf O O O Hf O Hf O Hf Hf O Hf O O O O O Hf Hf O Hf Hf O O O Hf O Hf Hf O O Hf O O O Hf O Hf Hf Ta O O O Ta O O O Ta O O In In O O O O O Ta O O O O Ta O Ta", "tags": "00001100011011111111101000011110101011010100110101001100111000000000110012211121221212212221111111212211222122122122121112221111221221122122211111111111111111111111111111", "positions_angstrom": [[4.75, 7.036, 8.476], [2.42, 5.132, 5.73], [0.911, 1.338, 5.995], [9.968, 1.146, 5.226], [6.966, 1.549, 9.569], [7.313, 5.635, 9.076], [4.015, 5.354, 6.108], [6.361, 6.863, 8.686], [9.177, 10.267, 5.659], [5.732, 2.844, 13.623], [7.441, 10.472, 11.457], [8.077, 5.046, 7.829], [0.449, 3.08, 12.882], [3.637, 1.069, 10.359], [6.312, 4.612, 9.864], [7.444, 9.401, 12.645], [2.49, 4.714, 10.118], [5.973, 9.055, 13.161], [4.626, 0.556, 9.212], [0.698, 9.094, 9.71], [1.805, 3.45, 9.401], [4.184, 5.686, 7.717], [1.25, 9.913, 11.047], [8.884, 2.545, 7.941], [4.571, 6.675, 5.32], [6.017, 2.934, 6.083], [1.333, 4.062, 6.324], [4.423, 2.971, 12.651], [8.211, 8.104, 12.028], [9.134, 5.744, 12.493], [2.809, 10.264, 10.79], [9.097, 10.41, 7.299], [10.462, 2.337, 11.539], [2.568, 8.235, 5.339], [2.727, 2.172, 9.637], [8.727, 3.839, 6.968], [9.325, 2.667, 17.919], [4.417, 1.739, 11.605], [7.56, 3.459, 5.878], [8.031, 6.574, 11.615], [10.188, 4.301, 6.33], [4.543, 4.398, 11.869], [1.618, 2.688, 5.489], [0.97, 7.788, 8.692], [0.562, 6.419, 9.464], [8.115, 1.118, 10.587], [4.386, 8.223, 7.416], [8.822, 2.254, 11.512], [6.209, 0.022, 7.335], [9.367, 0.635, 9.652], [0.701, 8.116, 7.157], [10.209, 9.089, 5.139], [0.4, 3.124, 10.156], [2.136, 6.267, 10.143], [6.171, 10.5, 5.705], [0.667, 1.459, 7.595], [8.398, 6.252, 10.091], [4.441, 6.519, 10.142], [2.593, 7.44, 9.031], [5.818, 1.536, 5.244], [7.659, 10.104, 5.129], [1.819, 3.884, 7.845], [4.148, 8.184, 5.793], [5.887, 1.155, 8.444], [1.2, 8.951, 5.853], [4.926, 4.071, 5.69], [9.696, 1.158, 8.185], [5.078, 9.391, 5.204], [10.478, 7.412, 14.255], [5.385, 5.412, 10.955], [1.77, 10.483, 5.865], [5.759, 2.565, 7.654], [8.544, 5.858, 18.116], [5.736, 2.591, 23.309], [1.735, 9.595, 21.721], [6.478, 6.168, 11.91], [7.209, 9.959, 18.915], [5.008, 2.636, 19.793], [8.402, 7.841, 22.206], [4.36, 0.79, 20.266], [5.738, 6.09, 23.308], [4.592, 0.842, 23.731], [4.947, 10.271, 18.039], [7.035, 7.84, 23.679], [10.66, 0.032, 18.456], [1.738, 6.093, 21.72], [6.986, 9.594, 21.722], [3.91, 7.927, 20.143], [1.783, 4.341, 23.676], [9.512, 2.591, 21.917], [9.514, 6.092, 21.916], [9.807, 6.183, 19.576], [2.472, 9.67, 17.59], [3.557, 5.728, 18.031], [6.029, 4.491, 19.468], [5.295, 9.472, 19.768], [11.073, 7.735, 19.192], [9.086, 0.983, 20.186], [9.842, 4.342, 23.728], [6.963, 7.129, 17.092], [6.983, 2.593, 21.722], [4.594, 7.842, 23.73], [8.618, 7.754, 20.178], [5.083, 7.304, 16.154], [1.732, 2.59, 21.718], [10.987, 2.59, 23.305], [4.591, 4.342, 23.733], [6.577, 5.132, 16.831], [7.033, 4.34, 23.678], [10.99, 9.591, 23.309], [1.273, 2.319, 18.468], [10.987, 6.09, 23.306], [1.786, 0.843, 23.678], [6.611, 0.608, 17.132], [3.151, 4.342, 22.205], [4.264, 9.592, 21.918], [10.18, 2.666, 19.773], [6.986, 6.091, 21.721], [9.271, 8.545, 17.563], [3.49, 4.252, 20.084], [2.117, 4.353, 16.518], [9.844, 0.844, 23.733], [5.738, 9.592, 23.307], [8.401, 0.842, 22.207], [3.821, 2.652, 18.092], [9.057, 9.548, 19.379], [3.314, 6.214, 15.903], [4.967, 0.554, 15.68], [4.261, 2.592, 21.92], [4.265, 6.091, 21.919], [4.711, 6.128, 19.625], [7.034, 0.843, 23.68], [3.15, 0.841, 22.204], [8.966, 9.162, 15.51], [10.202, 4.536, 15.133], [9.513, 9.592, 21.925], [3.152, 7.842, 22.204], [1.333, 1.87, 15.836], [9.844, 7.839, 23.732], [1.785, 7.843, 23.677], [8.4, 4.342, 22.204], [6.039, 7.442, 18.876], [1.511, 3.611, 14.479], [7.515, 3.921, 18.164], [1.7, 7.445, 13.38], [6.586, 2.064, 18.749], [2.108, 6.679, 11.707], [1.595, 7.166, 16.618], [10.455, 1.21, 16.994], [10.838, 9.869, 15.994], [4.497, 4.699, 15.277], [0.576, 0.82, 11.495], [0.963, 8.623, 17.517], [1.21, 9.008, 12.405], [8.691, 0.627, 16.452], [3.361, 0.89, 16.98], [5.08, 9.055, 14.95], [8.276, 7.158, 15.463], [6.832, 2.642, 16.387], [3.116, 2.927, 13.583], [7.512, 4.9, 14.361], [6.966, 9.191, 16.267], [6.158, 3.908, 15.134], [3.162, 7.994, 14.454], [8.412, 9.932, 13.827], [8.811, 4.189, 20.058], [2.085, 5.631, 14.222], [2.358, 4.044, 18.326], [0.781, 4.666, 19.287], [9.202, 5.838, 14.37]]}, "run_times": ["melt and quench of 2 cells with the learned potential PET-MAD, 64 runs (170 atoms): 2,376 to 5,275 s each on 4 vCPUs (AMD EPYC, Intel Xeon).", "r²SCAN relaxation, 128 runs (170 atoms): 103 to 959 s each on 16 vCPUs (AMD EPYC, Intel Xeon).", "HSE06 single point, 4 runs (170 atoms): 453 to 756 s each on 16 vCPUs (AMD EPYC, Intel Xeon)."]}